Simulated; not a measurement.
{"formula": "CuSO4", "space_group": "Pnma", "property": "relaxed structure and ground state", "method": {"name": "SCAN", "program": "VASP 6.6.1", "in_general": "The crystal is relaxed with density functional theory in VASP, a plane-wave PAW code, using SCAN, a meta-GGA functional, with spin. DFT starts from a learned potential's guess (PET-MAD or PET-OMat) where that lies near the starting structure, and from the starting structure too where the guess goes far. A few collinear magnetic orders are tried wherever a moment survives, and the relaxation keeps the starting symmetry unless such an order lowers it. All this is at 0 K, for perfectly ordered crystals, without zero-point energy, spin–orbit coupling, a Hubbard U or long-range dispersion forces. VASP gives the energies, forces and stresses, and our own optimiser moves the atoms and the cell, with the stress corrected for the finite cutoff."}, "structure": {"cell": {"a": 8.391, "b": 6.627, "c": 4.824}, "sites": [["Cu", "4a", 0, 0, 0], ["S", "4c", 0.1827, 0.25, 0.4512], ["O", "4c", 0.1317, 0.25, 0.7389], ["O", "4c", 0.3637, 0.25, 0.4326], ["O", "8d", 0.1304, 0.0646, 0.3114]], "relaxed_in": "SCAN", "starting_structure": "a measured one from the Crystallography Open Database", "before_relaxation": {"space_group": "Pnma", "cell": {"a": 8.409, "b": 6.709, "c": 4.833}, "sites": [["Cu", "4a", 0, 0, 0], ["S", "4c", 0.1836, 0.25, 0.4498], ["O", "4c", 0.1293, 0.25, 0.7353], ["O", "4c", 0.3646, 0.25, 0.4385], ["O", "8d", 0.1328, 0.0674, 0.3083]]}}, "values": {"volume_Å3_per_atom": 11.18, "density_g_per_cm3": 3.95, "formation_energy_eV_per_atom": -1.269, "band_gap_eV": 1.46, "least_direct_gap_eV": 1.57, "magnetic_order": "antiferromagnetic", "net_spin_moment_μB_per_formula_unit": 0.0, "largest_atomic_spin_moment_μB": 0.73}, "measured": ["Measured at an unlisted temperature: a = 8.409 Å, b = 6.709 Å and c = 4.833 Å (Wildner and Giester, Mineralogy and Petrology, 1988; COD 9009830). The relaxed volume is 1.6% smaller. In the measured cell, the relaxed fractional coordinates put every atom within 0.04 Å of its measured place."], "notes_on_the_results": {"notes": ["Relaxed CuSO₄: space group Pnma, 24 atoms in the primitive cell, 11.18 Å³ per atom, 3.95 g/cm³", "Neighbours: Cu has 6 O (2 at 1.91, 2 at 2.04 and 2 at 2.36 Å) [CuO₆ octahedron, uneven bonds, angles 77 to 103°]. S has 4 O (1 at 1.45, 2 at 1.47 and 1 at 1.52 Å). O1 has 1 S at 1.45 Å and 2 Cu at 2.36 Å. O2 has 1 S at 1.52 Å and 2 Cu at 2.04 Å. O3 has 1 S at 1.47 Å and 1 Cu at 1.91 Å (S–O–Cu 136°). The shortest Cu–Cu distance is 3.31 Å.", "Formation energy: −1.269 eV per atom, from fcc Cu (space group Fm-3m), orthorhombic S₈ (space group Fddd) and O₂ molecules.", "Magnetism: antiferromagnetic, with no net moment. Spins are opposed in all of the Cu–Cu pairs at 3.31 Å. The spins form alternating (010) layers, 3.3 Å apart. The moments within atomic spheres, whose radii are about 0.4 of each atom's shortest bond and so grow with it, are Cu ±0.73 μB.", "This is the lowest state found from 13 collinear starts. On the structure relaxed from parallel spins, rougher runs with fewer k-points give the states these energies in meV per Cu, by the share of Cu–Cu pairs that are opposed: this order (all at 3.31 Å, none at 4.82 Å and none at 4.84 Å), −10.6; all at 3.31 Å, all at 4.82 Å and half at 4.84 Å, −10.3; all at 3.31 Å, none at 4.82 Å and half at 4.84 Å, −7.6; none at 3.31 Å, none at 4.82 Å and all at 4.84 Å, −7.4; parallel, 0. With the full k-points, and relaxed only where that promised a gain, this state lies 10.8 meV per Cu below parallel spins. This order promised next to none, so its structure is the one to which the parallel start relaxed. In the rougher runs, another order has nearly this one's energy, and a gap in SCAN that is about 0.3 eV narrower. The list leaves out further states, from −4.3 up.", "Band gap (SCAN): 1.46 eV, indirect, from a point near k = (0.04, 0.03, 0.43) to the zone-boundary point k = (0, 0.5, 0). The least direct gap is 1.57 eV, at Γ. Here k is in the reciprocal axes of the conventional cell."]}, "run_times": {"this_calculation": ["VASP, SCAN single point, 8 runs (24 atoms, light settings): from 2.8 min (24 k-points) to 9.1 min (32 k-points, spin-polarised) on 4 vCPUs (Intel Xeon), summing to 55 min.", "VASP, SCAN single point, 10 runs (spin-polarised): from 3.1 min (24 atoms, 24 k-points, light settings) to 8.5 min (24 atoms, 72 k-points) on 16 vCPUs, summing to 70 min.", "The learned potential PET-OMat, finite-difference Hessian to precondition DFT's relaxation (24 atoms): 13 s on 4 vCPUs (AMD EPYC).", "VASP, SCAN relaxation (24 atoms, 24 k-points, spin-polarised, 6 steps): 32 min on 16 vCPUs (AMD EPYC).", "VASP, SCAN single point with band energies (24 atoms, 72 k-points, bands at 127 k-points, spin-polarised): 22 min on 16 vCPUs (Intel Xeon).", "Together these used 37 vCPU-hours."]}}